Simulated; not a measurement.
{"formula": "Tl2O3", "space_group": "Ia-3", "property": "relaxed structure and ground state", "method": {"name": "vdW-DF-cx", "program": "VASP 6.6.1", "in_general": "The crystal is relaxed with density functional theory in VASP, a plane-wave PAW code, using vdW-DF-cx, a nonlocal van der Waals functional, with spin. DFT starts from a learned potential's guess (PET-MAD or PET-OMat) where that lies near the starting structure, and from the starting structure too where the guess goes far. A few collinear magnetic orders are tried wherever a moment survives, and the relaxation keeps the starting symmetry unless such an order lowers it. All this is at 0 K, for perfectly ordered crystals, without zero-point energy, spin–orbit coupling or a Hubbard U. VASP gives the energies, forces and stresses, and our own optimiser moves the atoms and the cell, with the stress corrected for the finite cutoff."}, "values": {"volume_Å3_per_atom": 15.04, "density_g_per_cm3": 10.09, "formation_energy_eV_per_atom": -0.733, "band_gap_eV": 0.0, "magnetic_order": "none"}, "structure": {"cell": {"a": 10.635}, "sites": [["Tl", "8a", 0, 0, 0], ["Tl", "24d", 0.2834, 0, 0.25], ["O", "48e", 0.0957, 0.1389, 0.6327]], "relaxed_in": "vdW-DF-cx", "starting_structure": "a measured one from the Crystallography Open Database", "before_relaxation": {"space_group": "Ia-3", "cell": {"a": 10.536}, "sites": [["Tl", "8a", 0, 0, 0], ["Tl", "24d", 0.2843, 0, 0.25], ["O", "48e", 0.1069, 0.1482, 0.6397]]}}, "measured": ["Measured at an unlisted temperature: a = 10.536 Å (Berastegui et al., Solid State Sciences 6, 433, 2004; COD 1535188). The relaxed volume is 2.9% larger. In the measured cell, the relaxed fractional coordinates put every atom within 0.17 Å of its measured place. One Tl atom's 6 nearest O in the measured crystal lie at a mean of 2.42 Å, and in the relaxed one the same atoms lie at a mean of 2.28 Å. Either the calculation or the measurement may be at fault, since published coordinates are often much less sure than the cell."], "notes_on_the_results": {"notes": ["Relaxed Tl₂O₃: space group Ia-3, 40 atoms in the primitive cell, 15.04 Å³ per atom, 10.09 g/cm³", "Neighbours: Tl1 has 6 O at 2.28 Å [TlO₆ octahedron, angles 81 to 99°]. Tl2 has 6 O (2 at 2.24 and 4 at 2.32 Å). O has 4 Tl (1 at 2.24, 1 at 2.28 and 2 at 2.32 Å). The shortest Tl–Tl distance is 3.52 Å.", "DFT ends in this structure both from the starting structure and from a learned potential's guess.", "Formation energy: −0.733 eV per atom, from hcp Tl (space group P6_3/mmc) and O₂ molecules.", "Magnetism: no moments survive from a start with parallel spins.", "Band gap (vdW-DF-cx): none, or under 0.05 eV, as the valence and conduction bands touch or nearly do. The density of states at the Fermi level, averaged over about 0.1 eV, is 0.08 per eV per atom."]}, "run_times": {"this_calculation": ["The learned potential PET-MAD, first guess at the structure, which DFT may not use (40 atoms): 13 s on 4 vCPUs (Intel Xeon).", "VASP, vdW-DF-cx single point, 3 runs (40 atoms): from 4.0 min (2×2×2 k-mesh, spin-polarised, light settings) to 6.5 min (5×5×5 k-mesh) on 32 vCPUs (AMD EPYC), summing to 15 min.", "The learned potential PET-OMat, finite-difference Hessian to precondition DFT's relaxation, 2 runs (40 atoms): 10 s each on 4 vCPUs (AMD EPYC).", "VASP, vdW-DF-cx relaxation, 2 runs (40 atoms): 9.7 min (32 k-points, 3 steps) and 11 min (3×3×3 k-mesh, 5 steps) on 32 vCPUs (AMD EPYC).", "VASP, vdW-DF-cx single point with band energies (40 atoms, 5×5×5 k-mesh, bands at 21 k-points): 11 min on 32 vCPUs (AMD EPYC).", "Together these used 25 vCPU-hours."]}}